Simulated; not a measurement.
{"formula": "PtAu2", "space_group": "R-3m", "property": "Mössbauer parameters", "of": {"nucleus": "197Au"}, "method": {"name": "r²SCAN", "program": "dft", "known_error": "Those of linear gold(I) were 11 to 38% too small, and those of square-planar gold(III) up to 1.9 mm/s off, most of all where the measured one is near zero."}, "notes": ["Spin–orbit coupling is left out, which can move the gradients at and beside Pt and Au. In our tests it moved some heavy elements' by next to nothing, and Bi's in Bi₂Se₃ by over half."], "caution": "Some of these results are doubtful; see the notes after them.", "values": {"sites": {"Au1": {"isomer_shift_mm_per_s": null, "quadrupole_splitting_mm_per_s": -0.17, "Vzz_1e21_V_per_m2": -1.57, "asymmetry": 0, "Vzz_axis": "along c"}, "Au2": {"isomer_shift_mm_per_s": null, "quadrupole_splitting_mm_per_s": -0.12, "Vzz_1e21_V_per_m2": -1.17, "asymmetry": 0, "Vzz_axis": "along c"}}}, "structure": {"cell": {"a": 2.845, "c": 42.852}, "sites": [["Pt", "3a", 0, 0, 0], ["Pt", "3b", 0, 0, 0.5], ["Au", "6c", 0, 0, 0.1119], ["Au", "6c", 0, 0, 0.2782]], "relaxed_in": "r²SCAN", "starting_structure": "a calculated one from the Alexandria database"}, "ground_state": {"method": "r²SCAN", "program": "dft", "energy_above_hull_meV_per_atom": 19, "magnetic_order": "none"}, "notes_on_the_results": {"notes": ["The parameters are for atoms at rest. Velocities are for the γ ray of 77.3 keV. The splitting has the sign of eQVzz, for the ground level's tabulated quadrupole moment Q of +547 mb (Stone, IAEA, INDC(NDS)-0833, 2021). A site's number counts its element's sites in the structure's order.", "At Au1 the isomer shift comes out as −0.95 mm/s.", "At Au1, a coarser mesh of k-points changes the quadrupole splitting by 0.03 mm/s.", "At Au2 the isomer shift comes out as −0.95 mm/s.", "At Au2, a coarser mesh of k-points changes the quadrupole splitting by 0.03 mm/s.", "By Löwdin's projections in the DFT code, Au1's d orbitals hold 9.75 electrons, and dxy + dx²−y² − (dxz + dyz)/2 − dz² is 0.00, with z along the axis of Vzz; Au2's d orbitals hold 9.75 electrons, and dxy + dx²−y² − (dxz + dyz)/2 − dz² is +0.01, with z along the axis of Vzz. These counts move charge from anions to cations, so they compare only between sites with like neighbours, and to about 0.03 electron. A positive imbalance makes Vzz more positive, but uneven p orbitals, which aren't counted, often outweigh it.", "The isomer shift is against a source in Pt, from the density at the nucleus by a straight line that is fitted to the measured shifts of 12 sites. It misses those by nearly a fifth of their range, so the shift isn't given as a value.", "The remaining notes are on the crystal's structure and ground state.", "Another structure of this formula, one from Alexandria in space group P-3m1, lies 6 meV per atom below the crystal."]}, "run_times": {"this_property": ["r²SCAN single point with electric field gradients (6 atoms, 4,232 k-points): 97 s on 4 vCPUs (Intel Xeon).", "r²SCAN single point with electric field gradients on a coarser k-mesh as a check (6 atoms, 1,936 k-points): 25 s on 4 vCPUs (Intel Xeon).", "r²SCAN single point (6 atoms, 1,323 k-points): 28 s on 4 vCPUs (Intel Xeon).", "Together these used 10 vCPU-minutes."]}}